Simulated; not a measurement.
{"formula": "GeSe2", "space_group": "P2_1/c", "property": "large polarons", "method": {"name": "r²SCAN+rVV10, by Fröhlich's model and Feynman's solution of it, from the band masses, the Born charges and the vibrations at Γ, with the response to a field in r²SCAN", "program": "dft", "known_error": "In our tests on six simple semiconductors and halides, the electrons' coupling lay within 20% of the value that follows from measurements in five (listed by Devreese, arXiv:cond-mat/0004497) and was half of it in CuCl (whose measured phonon we took from memory), and holes, edges of d or f bands and compounds of Pb, Bi or Po weren't tested."}, "notes": ["Spin–orbit coupling is left out. Where an edge is made of the levels of Se, other than s levels, it can change that carrier's mass severalfold, and the other values change with the mass.", "Masses are in electron masses, at the polar phonons' energy from each band edge, and α is the Fröhlich coupling. The model leaves out short-range forces, which can trap a carrier whatever its α.", "Here k is in the reciprocal vectors of the cell that is given.", "The remaining notes are on the crystal's structure and ground state.", "A real form can lie above another if it is made at high pressure or temperature. DFT can also misrank two forms, as r²SCAN puts rutile above anatase, and hcp Co above bcc.", "The gap in r²SCAN+rVV10 is typically 20 to 30% too narrow, by our tests."], "caution": "Some of these results are doubtful; see the notes after them.", "values": {"electron_frohlich_coupling": 0.802, "electron_polaron_binding_meV": 19, "electron_polaron_mass_m_e": 0.75, "hole_frohlich_coupling": null, "hole_polaron_binding_meV": null, "hole_polaron_mass_m_e": null, "mean_longitudinal_polar_phonon_meV": 23}, "structure": {"cell": {"a": 7.035, "b": 16.937, "c": 11.844, "beta": 90.84}, "sites": [["Ge", "4e", 0.1708, 0.1492, 0.2772], ["Ge", "4e", 0.1592, 0.5005, 0.2994], ["Ge", "4e", 0.342, 0.1537, 0.7216], ["Ge", "4e", 0.326, 0.6903, 0.2269], ["Se", "4e", 0.0824, 0.6605, 0.0948], ["Se", "4e", 0.1585, 0.2449, 0.1334], ["Se", "4e", 0.174, 0.0223, 0.1927], ["Se", "4e", 0.2296, 0.116, 0.9019], ["Se", "4e", 0.2774, 0.0358, 0.6195], ["Se", "4e", 0.326, 0.6775, 0.791], ["Se", "4e", 0.3278, 0.6071, 0.3863], ["Se", "4e", 0.4259, 0.1705, 0.4034]], "relaxed_in": "r²SCAN+rVV10", "starting_structure": "a calculated one from the Materials Project"}, "ground_state": {"method": "r²SCAN+rVV10", "program": "dft", "energy_above_hull_meV_per_atom": 9, "magnetic_order": "none"}, "notes_on_the_results": {"notes": ["ε∞ is 5.88 and ε₀ is 7.71, and 1/ε∞ − 1/ε₀, as a mean over directions, is 0.0387. The longitudinal polar modes that screen most lie between 10 and 37 meV. One mean stands for them only roughly.", "Electrons, at Γ: the conductivity mass is 0.63, and α uses ⟨√m⟩² = 0.70. Summed over the polar modes, α is 0.80, and with a mean phonon of 23 meV the length √(ħ/2mω) is 15.3 Å. The polaron is bound by 18.9 meV, and its mass is 0.75. With the band's anisotropy, the coupling adds to the polaron's mass, to first order, as α = 1.02 would in a round band. By direction and band, the masses run from about 0.28 to 1.6 or more, so one mass stands for them only roughly.", "Holes, at a point near k = (0.02, 0, 0.16): by our interpolation, one of their bands is flat, or curves the other way, in some direction, so no mass is given, and the model isn't applied.", "Each band within 0.12 eV of an edge is calculated out to 0.4 Å⁻¹ from it, and interpolated smoothly between the calculated directions. The conductivity mass is from the carriers' mean squared speed in those bands, by Boltzmann's weights. Their kT is set to two fifths of the phonons' energy, so that a parabolic band's current would be carried at that energy.", "For the coupling and the range of masses, a band is taken as a parabola in each direction, which understates α and the polaron's mass where it flattens further out. Where it doesn't reach the phonons' energy, the parabola is fitted where it comes nearest to that, and is rough. In the coupling, a split-off band counts by its Boltzmann factor at 300 K, or is left out if it's over 0.04 eV away and flat in some direction. A polaron's mass is the conductivity mass times the factor that Feynman's whole solution gives for the ellipsoid that best fits its band.", "The lowest vibration at Γ, at 17 cm⁻¹, is too near zero to tell whether the crystal would distort.", "The remaining notes are on the crystal's structure and ground state.", "The crystal lies 9 meV per atom above another structure of this formula, one from the Materials Project in space group I-42d, whose strongest bonds, judged by their lengths, form a three-dimensional network."]}, "run_times": {"this_property": ["r²SCAN+rVV10 finite-difference Γ-point phonons with their ground state (48 atoms, 12 k-points): 30 min on 16 vCPUs (AMD EPYC).", "r²SCAN DFPT permittivity and Born charges with their ground state (48 atoms, 12 k-points, 30-point k-mesh for the density and further k-points of its own for the field's response): 14 min on 16 vCPUs (Intel Xeon).", "r²SCAN+rVV10 single point with band energies, 4 runs (48 atoms, 8 k-points): from 15 s (bands at 1 k-point) to 10 min (bands at 197 k-points) on 16 vCPUs, summing to 19 min.", "Together these used 17 vCPU-hours."]}}